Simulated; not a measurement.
{"formula": "Rb2SeI2Cl4", "space_group": "I4/m", "property": "point defect", "of": {"defect": "O on I's site"}, "method": {"name": "r²SCAN+rVV10 supercell at one k-point, searched from several starting structures in PBEsol, corrected for its size, and set against HSE06's band edges", "program": "VASP 6.6.1, with our DFT code for the band edges and the permittivity, and pydefect 0.10.1 for the correction", "known_error": "Twenty-four acceptors' levels were 0.26 eV from measured ones on average, and mostly too deep; formation energies were 0.5 eV off for Schottky and Frenkel pairs, nearly all in halides, and a like calculation of neutral oxygen vacancies was 0.8 eV off."}, "notes": ["Charges from +1 to −1 were calculated, in a supercell of 54 atoms whose images lie 12.6 Å apart. There, at one mean-value k-point, away from Γ, VASP relaxed eight defect structures with PBEsol, and then, with r²SCAN+rVV10, the best at each charge that the defect held. A relaxation stops, often at its first step in the second functional, once it is predicted to gain under 4 meV more in the first or 8 meV in the second, and that gain is counted. One that runs out of steps may have up to 50 meV left. The size correction (after Kumagai and Oba) uses a static permittivity of 8.0 to 11.1 by axis.", "Only the nearest neighbours are listed, so longer bonds may be left out.", "The remaining notes are on the crystal's structure and ground state.", "The gap of a halide in r²SCAN+rVV10 is typically 25 to 35% too narrow, by our tests.", "With spin–orbit coupling a gap in r²SCAN+rVV10 is usually too narrow, so it needn't be nearer the real one than the gap without."], "caution": "Some of these results are doubtful; see the notes after them.", "structure": {"cell": {"a": 7.555, "c": 10.117}, "sites": [["Rb", "4d", 0, 0.5, 0.25], ["Se", "2a", 0, 0, 0], ["I", "4e", 0, 0, 0.2762], ["Cl", "8h", 0.2048, 0.2466, 0]], "relaxed_in": "r²SCAN+rVV10", "starting_structure": "a calculated one, made by putting other elements into a structure from the Materials Project or the Crystallography Open Database and relaxing it with the learned potential PET-OMat"}, "values": {"stable_charges": null, "transition_levels": null, "formation_energy_with_fermi_level_at_valence_band_top_eV": null, "formation_energy_with_fermi_level_in_mid_gap_eV": null}, "ground_state": {"method": "r²SCAN+rVV10", "program": "our DFT code", "energy_above_hull_meV_per_atom": 37, "magnetic_order": "none"}, "notes_on_the_results": {"notes": ["The band edges are HSE06's, by our DFT code, 2.0 eV apart. Aligned by the mean electrostatic potential, HSE06's valence-band top lies 0.18 eV below r²SCAN+rVV10's, and its conduction-band bottom 0.20 eV above r²SCAN+rVV10's, whose gap is 1.62 eV with the supercell's settings. These values leave out spin–orbit coupling, which narrows the ground state's gap by 0.18 eV. Unless it is said below, a deep level stays put while those edges move, so its depth changes by that edge's shift.", "The defect's levels aren't settled, since at a charge of +1 the whole cell rearranged. Started from the same rearrangement, the perfect supercell gains nothing that matters in PBEsol, so the rearrangement is the defect's own, and reaches too far for this cell.", "The study goes on without counting those runs of the defect, so none of the numbers below is settled. That leaves no calculated state at a charge of +1, though one there may be stable. It may lie far lower, so any formation energy below may be far too high, and any charge beyond those that were calculated is a guess. As the Fermi level rises through the gap, the defect's charge goes from 0 to −1. (0/−1) lies 1.18 eV above the valence-band top and 0.82 eV below the conduction-band bottom: its hole traps itself on a single I (one with 4 Rb neighbours). That comes from the closed shell's own orbital, counted from the band edge, which avoids the self-interaction that spreads such a carrier. This level moves with that edge, so HSE06's shift is no part of its depth.", "At a charge of −1, it has 1 Se at 1.64 Å and 4 Rb at 3.43 to 3.66 Å, where I had 1 Se at 2.79 Å and 4 Rb at 3.79 Å, and lies 0.8 Å off the site. At a charge of 0 the defect has the trapped hole. 72% of its orbital is on one I, with 13% on one Cl nearby. The I's 4 bonds to Rb, of 3.65 to 3.72 Å, lengthen by between 0.10 and 0.18 Å. The I moves 0.34 Å relative to those neighbours. Farther out, two Cl at 4.02 to 4.05 Å move most, by 0.58 Å.", "Formation energy, not settled: 0.35 eV with the Fermi level in mid-gap (0.35 eV at the valence-band top and −0.47 eV at the conduction-band bottom), with chemical potentials, counted from the elements at 0 K, of −1.12 eV for O and 0.00 eV for I, in equilibrium with solid RbCl from the Materials Project, solid SeI₃ from OQMD, solid Rb₂SeCl₆ from the Materials Project and solid SeO₂ from the Materials Project. By these energies the crystal can't form from Cl₂ and I₂ at 1000 K and 1 bar (−1.20 eV for Cl and −1.06 eV for I), so, of the growths that its competing phases allow, the one that needs the least of those gases is taken, whether or not it is the best. Where the energy is below zero, the defect would form until it had moved the Fermi level. These energies put the crystal 37 meV per atom above its competing phases of other formulas, so it is taken as level with them, which narrows the chemical potentials' range or fixes them.", "At a charge of 0 the defect can capture an electron from the conduction-band bottom, which frees 0.82 eV. Its luminescence isn't settled, since its levels aren't, so these numbers are only for information. The atoms then move, by 11.8 amu^½ Å in mass-weighted distance, and give 0.61 eV to phonons, so the emission peaks at 0.20 eV. Of that relaxation, 0.18 eV is the correction for the cell's size, mostly for the ions' polarisation beyond it. The motion and its forces are only those within the cell. By the forces that set off that motion, the phonons' mean energy is 18 meV, and so the Huang–Rhys factor is 35. That makes the band 0.25 eV wide at half its height in the cold, and 0.43 eV at 300 K. The two states' parabolas cross 0.02 eV up, which is the classical barrier to capture without light. Any error in HSE06's gap passes into these energies.", "At a charge of +1 at least one starting structure didn't settle, or rearranged the whole cell, and is left out.", "These further numbers aren't settled. A state at a charge of +1 isn't counted, since the whole cell rearranged. If it is counted, then by r²SCAN+rVV10's own states, at +1 and −1, without the trapped one, (+1/−1) lies 0.79 eV above the valence-band top."]}, "run_times": {"this_property": ["Our DFT code, r²SCAN single point, 2 runs (9 atoms): 6 s (3×3×3 k-mesh) and 9 s (5×5×5 k-mesh) on 4 vCPUs (Intel Xeon).", "Our DFT code, r²SCAN single point with band energies, 3 runs (9 atoms): from 11 s (3×3×3 k-mesh, bands at 46 k-points) to 15 s (4×4×4 k-mesh, bands at 4 k-points) on 4 vCPUs (Intel Xeon), summing to 37 s.", "Our DFT code, HSE06 single point with band energies (9 atoms, 3×3×3 k-mesh, bands at 4 k-points): 43 s on 16 vCPUs (Intel Xeon).", "Our DFT code, r²SCAN DFPT Γ-point phonons, permittivity and Born charges with their ground state (9 atoms, 4×4×4 k-mesh, 6×6×6 k-mesh for the density and further k-points of its own for the field's response): 74 s on 16 vCPUs (Intel Xeon).", "pydefect, finite-size charge corrections, 12 runs: 1 to 3 s each on 4 vCPUs (AMD EPYC), summing to 24 s.", "Its runs, timed or not, include those on the perfect crystal, and any on an element, but not those behind its hull of competing phases."]}}